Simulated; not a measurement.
{"formula": "Y12InGa7", "space_group": "I4/mcm", "property": "electric field gradients and quadrupole couplings", "method": {"name": "r²SCAN", "program": "dft", "known_error": "In our tests on 74 crystals, none a known magnet or with a U, 83 quadrupole couplings lay typically 10% from the measured ones, but small ones can be far off, and in four salts with nearly degenerate d orbitals Fe's Mössbauer splittings were mostly 1.6 to 3 times too large."}, "notes": ["The gradients are for atoms at rest. Vzz is the tensor's principal value of largest size. A coupling is the size of eQVzz/h, for the isotope's tabulated quadrupole moment Q (Stone, IAEA, INDC(NDS)-0833, 2021). A site's number counts its element's sites in the structure's order.", "Spin–orbit coupling is left out, which can move the gradients at and beside In. In our tests it moved some heavy elements' by next to nothing, and Bi's in Bi₂Se₃ by over half."], "caution": "Some of these results are doubtful; see the notes after them.", "structure": {"cell": {"a": 11.717, "c": 14.944}, "sites": [["Y", "8g", 0, 0.5, 0.1452], ["Y", "8h", 0.1693, 0.6693, 0], ["Y", "32m", 0.0686, 0.2052, 0.139], ["In", "4c", 0, 0, 0], ["Ga", "4a", 0, 0, 0.25], ["Ga", "8h", 0.3815, 0.8815, 0], ["Ga", "16l", 0.1778, 0.6778, 0.1993]], "relaxed_in": "r²SCAN", "starting_structure": "a guess, made by putting other elements into another crystal's structure, and relaxing or resizing it with learned potentials"}, "values": {"sites": {"Y1": {"Vzz_1e21_V_per_m2": -6.52, "asymmetry": 0.73}, "Y2": {"Vzz_1e21_V_per_m2": -7.42, "asymmetry": 0.71}, "Y3": {"Vzz_1e21_V_per_m2": -5.0, "asymmetry": 0.77}, "In": {"Vzz_1e21_V_per_m2": null}, "Ga1": {"Vzz_1e21_V_per_m2": 8.22, "asymmetry": 0.0, "Vzz_axis": "along c", "isotope": "69Ga", "quadrupole_coupling_size_MHz": 34.0, "highest_NQR_line_MHz": 17.0}, "Ga2": {"Vzz_1e21_V_per_m2": -4.41, "asymmetry": 0.71, "Vzz_axis": "along c", "isotope": "69Ga", "quadrupole_coupling_size_MHz": 18.2, "highest_NQR_line_MHz": 9.84}, "Ga3": {"Vzz_1e21_V_per_m2": 5.32, "asymmetry": 0.14, "Vzz_axis": "along its bonds to Ga and Y", "isotope": "69Ga", "quadrupole_coupling_size_MHz": 22.0, "highest_NQR_line_MHz": 11.0}}}, "ground_state": {"method": "r²SCAN", "program": "dft", "energy_above_hull_meV_per_atom": 0, "magnetic_order": "ferromagnetic", "kind_of_order_is_decided_in_this_method": false}, "notes_on_the_results": {"notes": ["The run for the nuclei lost most of the crystal's weak moments, so its values aren't those of the magnetic state.", "In 10²¹ V/m², Vzz comes out as −0.48 (asymmetry 0.00) at In. That isn't given as a value, since it changes much with the k-points.", "By Löwdin's projections, Ga1's p orbital along the axis of Vzz holds 0.76 electrons, and the two across it 0.97 each on average; Ga2's p orbital along the axis of Vzz holds 0.98 electrons, and the two across it 0.93 each on average; Ga3's p orbital along the axis of Vzz holds 0.76 electrons, and the two across it 0.96 each on average. These counts move charge from anions to cations, so they compare only between sites with like neighbours, and to about 0.03 electron. In our tests such counts followed large changes of a gradient, but not always those of about 10%.", "At Y1, Y2 and Y3, a coarser mesh of k-points may change the gradient by up to a quarter, or by 0.04 × 10²¹ V/m² where it is small.", "The remaining notes are on the crystal's structure and ground state.", "The magnetic order is undecided, since a rougher run with opposed spins, which are slight within the atomic spheres, ended near or below parallel spins and wasn't followed up. DFT often gives a metal weak moments that the real one lacks, so this one's may not be real."]}, "run_times": {"this_property": ["r²SCAN single point with electric field gradients, 2 runs (40 atoms, spin-polarised): 2.6 min (75 k-points) and 5.4 min (5×5×5 k-mesh) on 16 vCPUs (Intel Xeon).", "r²SCAN single point, 2 runs (40 atoms, 5×5×5 k-mesh, spin-polarised): 3.9 to 11 min each on 16 vCPUs.", "Together these used 6.0 vCPU-hours."]}}